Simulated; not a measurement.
{"formula": "Zr3IrS", "space_group": "Cmcm", "property": "Mössbauer parameters", "of": {"nucleus": "193Ir"}, "method": {"name": "r²SCAN", "program": "dft", "known_error": "These runs use's own PAW data, which differ from the ground state's."}, "notes": ["Spin–orbit coupling is left out, which can move the gradients at and beside Ir. In our tests it moved some heavy elements' by next to nothing, and Bi's in Bi₂Se₃ by over half."], "values": {"sites": {"Ir": {"isomer_shift_mm_per_s": 2.51, "quadrupole_splitting_mm_per_s": 5.23, "Vzz_1e21_V_per_m2": 31.8, "asymmetry": 0.65, "Vzz_axis": "along a"}}}, "structure": {"cell": {"a": 3.52, "b": 11.934, "c": 9.412}, "sites": [["Zr", "4c", 0, 0.0744, 0.25], ["Zr", "8f", 0, 0.3502, 0.0728], ["Ir", "4c", 0, 0.7457, 0.25], ["S", "4a", 0, 0, 0]], "relaxed_in": "r²SCAN", "starting_structure": "a calculated one from the Open Quantum Materials Database"}, "ground_state": {"method": "r²SCAN", "program": "dft", "energy_above_hull_meV_per_atom": 10, "magnetic_order": "none"}, "notes_on_the_results": {"notes": ["The parameters are for atoms at rest. Velocities are for the γ ray of 73 keV. The splitting has the sign of eQVzz, for the ground level's tabulated quadrupole moment Q of +751 mb (Stone, IAEA, INDC(NDS)-0833, 2021).", "By Löwdin's projections in the DFT code, Ir's d orbitals hold 7.96 electrons, and dxy + dx²−y² − (dxz + dyz)/2 − dz² is −0.01, with z along the axis of Vzz. These counts move charge from anions to cations, so they compare only between sites with like neighbours, and to about 0.03 electron. A positive imbalance makes Vzz more positive, but uneven p orbitals, which aren't counted, often outweigh it.", "The isomer shift is against Ir metal, from the density at the nucleus by a straight line that is fitted to the measured shifts of 7 sites. So few sites make the known error itself unsure, and five of them are complex ions, which we calculated in salts of our own choice."]}, "run_times": {"this_property": ["r²SCAN single point with electric field gradients (10 atoms, 2,304 k-points): 2.6 min on 4 vCPUs (Intel Xeon).", "r²SCAN single point with electric field gradients on a coarser k-mesh as a check (10 atoms, 960 k-points): 41 s on 4 vCPUs (Intel Xeon).", "r²SCAN single point (10 atoms, 450 k-points): 34 s on 4 vCPUs (AMD EPYC).", "Together these used 16 vCPU-minutes."]}}